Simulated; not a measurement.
{"formula": "La3Ru3Zn", "space_group": "P2_1/m", "property": "electric field gradients and quadrupole couplings", "method": {"name": "r²SCAN", "program": "dft", "known_error": "In our tests on 74 crystals, 83 quadrupole couplings of various elements lay typically 10% from the measured ones, and within 25% four times in five, though small ones can be far off."}, "notes": ["The gradients are for atoms at rest. Vzz is the tensor's principal value of largest size. A coupling is the size of eQVzz/h, for the isotope's tabulated quadrupole moment Q (Stone, IAEA, INDC(NDS)-0833, 2021). A site's number counts its element's sites in the structure's order."], "caution": "Some of these results are doubtful; see the notes after them.", "values": {"sites": {"La1": {"Vzz_1e21_V_per_m2": -2.6, "asymmetry": 0.98, "isotope": "139La", "quadrupole_coupling_size_MHz": 12.9, "highest_NQR_line_MHz": 2.48}, "La2": {"Vzz_1e21_V_per_m2": 14.9, "asymmetry": 0.5, "Vzz_axis": "at 31° to its shortest bond (to Ru)", "isotope": "139La", "quadrupole_coupling_size_MHz": 74.0, "highest_NQR_line_MHz": 15.5}, "Ru1": {"Vzz_1e21_V_per_m2": 3.73, "asymmetry": 0.97, "isotope": "101Ru", "quadrupole_coupling_size_MHz": 41.5, "highest_NQR_line_MHz": 11.0}, "Ru2": {"Vzz_1e21_V_per_m2": 12.0, "asymmetry": 0.77, "isotope": "101Ru", "quadrupole_coupling_size_MHz": 134, "highest_NQR_line_MHz": 36.8}, "Zn": {"Vzz_1e21_V_per_m2": 9.6, "asymmetry": 0.64, "isotope": "67Zn", "quadrupole_coupling_size_MHz": 28.3, "highest_NQR_line_MHz": 7.95}}}, "structure": {"cell": {"a": 4.393, "b": 13.232, "c": 5.807, "beta": 111.59}, "sites": [["La", "2e", 0.0578, 0.25, 0.0456], ["La", "4f", 0.3092, 0.101, 0.6049], ["Ru", "2e", 0.8168, 0.25, 0.4359], ["Ru", "4f", 0.4276, 0.5861, 0.8192], ["Zn", "2a", 0, 0, 0]], "relaxed_in": "r²SCAN", "starting_structure": "a calculated one from the Alexandria database"}, "ground_state": {"method": "r²SCAN", "program": "dft", "energy_above_hull_meV_per_atom": 68, "magnetic_order": "none"}, "notes_on_the_results": {"notes": ["At Ru1, Ru2 and Zn, a coarser mesh of k-points may change the gradient by up to a quarter, or by 0.04 × 10²¹ V/m² where it is small.", "Where the asymmetry is near 1, Vzz's sign and axis say little.", "The remaining notes are on the crystal's structure and ground state.", "The crystal's relaxation began in space group Cmcm with 14 atoms in the primitive cell, and didn't keep that symmetry."]}, "run_times": {"this_property": ["r²SCAN single point with electric field gradients, 2 runs (28 atoms): 41 s (108 k-points) and 92 s (160 k-points) on 16 vCPUs (Intel Xeon)."]}}